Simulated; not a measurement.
{"formula": "PdF4", "space_group": "Fdd2", "property": "point defect", "of": {"defect": "Pd vacancy"}, "method": {"name": "r²SCAN supercell at one k-point, searched from several starting structures in PBEsol, corrected for its size, and set against HSE06's band edges", "program": "VASP 6.6.1, with our DFT code for the band edges and the permittivity, and pydefect 0.10.1 for the correction"}, "notes": ["Charges from +2 to −4 were calculated, in a supercell of 80 atoms whose images lie 10.8 Å apart. There, at one mean-value k-point, away from Γ, VASP relaxed 53 defect structures with PBEsol, and then, with r²SCAN, the best at each charge that the defect held. A relaxation stops, often at its first step in the second functional, once it is predicted to gain under 4 meV more in the first or 8 meV in the second, and that gain is counted. One that runs out of steps may have up to 50 meV left. The size correction (after Kumagai and Oba) uses a static permittivity of 3.6 to 5.6 by axis.", "The remaining notes are on the crystal's structure and ground state.", "In our tests on compounds of Rh, Ir, Pd, Pt or Au with oxygen or a halogen, the gap in r²SCAN was typically 30 to 50% narrower than HSE06's, which may itself be too wide."], "caution": "Some of these results are doubtful; see the notes after them.", "values": {"stable_charges": null, "transition_levels": null, "formation_energy_with_fermi_level_at_valence_band_top_eV": null, "formation_energy_with_fermi_level_in_mid_gap_eV": null}, "structure": {"cell": {"a": 9.16, "b": 9.426, "c": 5.794}, "sites": [["Pd", "8a", 0, 0, 0], ["F", "16b", 0.1132, 0.0895, 0.7807], ["F", "16b", 0.1144, 0.0915, 0.2589]], "relaxed_in": "r²SCAN", "starting_structure": "a measured one from the Crystallography Open Database"}, "ground_state": {"method": "r²SCAN", "program": "our DFT code", "energy_above_hull_meV_per_atom": 0, "magnetic_order": "none"}, "notes_on_the_results": {"notes": ["The band edges are HSE06's, by our DFT code, 3.0 eV apart. Aligned by the mean electrostatic potential, HSE06's valence-band top lies 1.24 eV below r²SCAN's, and its conduction-band bottom 0.51 eV above r²SCAN's, whose gap is 1.23 eV with the supercell's settings. Unless it is said below, a deep level stays put while those edges move, so its depth changes by that edge's shift.", "The defect's levels aren't settled, since at a charge of −2 and −3 a run didn't finish or didn't settle.", "The study goes on without counting those runs of the defect, so none of the numbers below is settled. That leaves no calculated state at a charge of −3, though one there may be stable. It may lie far lower, so any formation energy below may be far too high, and any charge beyond those that were calculated is a guess. As the Fermi level rises through the gap, the defect's charge goes from 0 to −1, then −2. (0/−1) lies 1.49 eV above the valence-band top and 1.49 eV below the conduction-band bottom. (−1/−2) lies 2.71 eV above the valence-band top and 0.27 eV below the conduction-band bottom. But one of the defect's orbitals is on the border between those that move with their band edge and those that don't, which leaves its donor level, its acceptor level, its deepest level and its level (−1/−2) unsettled.", "At a charge of −2, its 6 nearest F (at first 1.84 to 2.02 Å away) move by up to 0.2 Å outwards and 0.3 Å inwards, and two F have formed a bond of 1.42 Å. At a charge of −1, with one unpaired electron and 73% of the atoms' spin on two Pd and four F, its 6 nearest F (at first 1.84 to 2.02 Å away) move by up to 0.2 Å outwards and 0.4 Å inwards, and two F have formed a bond of 1.43 Å. At a charge of 0, its 6 nearest F (at first 1.84 to 2.02 Å away) move by up to 0.2 Å outwards and 0.5 Å inwards, and two F have formed a bond of 1.43 Å.", "Formation energy, not settled: 4.30 eV with the Fermi level in mid-gap (4.30 eV at the valence-band top and 2.54 eV at the conduction-band bottom), with a chemical potential, counted from the element at 0 K, of −3.29 eV for Pd, in equilibrium with solid PdF₃ from our own calculations. By these energies the crystal can't form from F₂ at 1000 K and 1 bar (−1.09 eV for F), so the growth that needs the least of that gas is taken, whether or not it is the best.", "At a charge of −1 the defect can capture a hole from the valence-band top, which frees 1.49 eV. Its luminescence isn't settled, since its level (0/−1) turns on whether one of its orbitals moves with a band edge, which is in doubt, so these numbers are only for information. The atoms then move, by 1.4 amu^½ Å in mass-weighted distance, and give 0.06 eV to phonons, so the emission peaks at 1.43 eV. Of that relaxation, 0.05 eV is the correction for the cell's size, mostly for the ions' polarisation beyond it. The motion and its forces are only those within the cell. They relax too little within the cell for the phonons' energy to be told from noise, but by a classical estimate the band is 0.13 eV wide at half its height at 300 K. The two states' parabolas cross 8.9 eV up, which is the classical barrier to capture without light. Any error in HSE06's gap passes into these energies.", "At a charge of 0, −2 and −3 at least one starting structure didn't settle, or rearranged the whole cell, and is left out. At a charge of −2 or above, the vacancy's holes can bond the anions around it in many ways. So further starting structures brought those anions together, or moved one towards the empty site. The most promising new structures, if any, were also relaxed in r²SCAN, and count where it finds them clearly lower. A still lower one isn't ruled out. This method has missed carriers that trap themselves on low-spin Co in its oxides, so it may miss one on Pd here, and a level near a band edge may in truth be deeper. That near the conduction-band bottom, and at so high a charge, (−1/−2) may not lie in the gap at all, given the error of the correction for the cell's size. Not every starting structure settled in the search for a distortion that traps a hole at a charge of −2, so a lower state at a charge of −1 may have been missed."], "on_the_method": {"known_error": "This sort of defect wasn't checked systematically, but donors' levels deeper than 0.1 eV were 0.4 eV from measured ones on average, and anion vacancies' 0.6 eV; formation energies were 0.5 eV off for Schottky and Frenkel pairs, nearly all in halides, and a like calculation of neutral oxygen vacancies was 0.8 eV off."}}, "run_times": {"this_property": ["Our DFT code, r²SCAN single point (10 atoms, 72 k-points): 7 s on 4 vCPUs (AMD EPYC).", "Our DFT code, HSE06 single point with band energies (10 atoms, 5×5×5 k-mesh, bands at 3 k-points): 62 s on 16 vCPUs (AMD EPYC).", "Our DFT code, r²SCAN single point with band energies (10 atoms, 189 k-points, bands at 4 k-points): 12 s on 4 vCPUs (AMD EPYC).", "Our DFT code, r²SCAN DFPT Γ-point phonons, permittivity and Born charges with their ground state (10 atoms, 6×6×6 k-mesh, further k-points of its own for the field's response): 29 s on 16 vCPUs (AMD EPYC).", "pydefect, finite-size charge corrections, 40 runs: 2 to 4 s each on 4 vCPUs, summing to 1.7 min.", "Its runs, timed or not, include those on the perfect crystal, and any on an element, but not those behind its hull of competing phases."]}}